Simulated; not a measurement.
{"title": "CH₂F₂ breaking its C–F bond, on bare Si(111), with adatoms and rest atoms (2×2)", "sort": "an etchant's dissociation", "process": "chemical etching, by neutral molecules or atoms in a vacuum, with no ions, light or solvent", "equation": "the surface + CH₂F₂(g) → CH₂F (on 1 Si) + F (on 1 Si)", "notation": "A star marks an atom that is bound to the rest of the solid, a dot a dangling bond, and (g) one molecule or atom in the gas.", "surface": "bare Si(111), with adatoms and rest atoms (2×2).", "molecules": ["CH₂F₂, difluoromethane"], "series": [{"series": "A molecule breaks one of its bonds on a bare surface (the surface: bare Si(111), with adatoms and rest atoms (2×2))", "what_changes": "the etchant", "here": "CH₂F₂"}, {"series": "A molecule breaks one of its bonds on a bare surface (the etchant: CH₂F₂)", "what_changes": "the surface and its site", "here": "bare Si(111), with adatoms and rest atoms (2×2)"}], "method": {"slab": "The slab was cut from the bulk crystal, with 3 bilayers, adatoms on T4 sites and an H-capped back. The lowest bilayer and its H are held. For this record DFT relaxed all but the 36 held atoms of the slab's 87 (Si₇₅H₁₂), in a periodic cell of 13.31 by 13.31 Å at 120° (1.54 nm²) that is 25 Å high.", "dft": "Plane-wave PAW DFT, with a cutoff of 570 eV (around which the plane waves fade out), a 2×2 mesh of k-points shifted from Γ by 0.5 and 0.5 of a step, Gaussian smearing of 0.01 eV and a dipole correction. Each gas is one molecule in a box, at the same cutoff. Structures were converged on r²SCAN+rVV10's own forces, to 0.03 eV/Å unless a doubt says otherwise, by our optimiser, in which a learned potential only chooses the next point. Each energy is then a single point with a search for lower electronic states, magnetic ones included. The values in HSE06-D3(BJ), rev-vdW-DF2 and RPBE are such single points on r²SCAN+rVV10's structures, and not those methods' own minima or saddles. RPBE has no dispersion term, so can put a state that dispersion binds, as it does a large adsorbed molecule, far too high.", "search": "Paths were searched with the potential PET-MAD (PET-MAD-S 1.6, learned from r²SCAN without spin), with D3(BJ) added. From 4 choices of reacting atoms it relaxed 112 poses with the bonds half made, tried to climb from 16 of them to saddles, and drove the bonds from 10 other starts, and found 15 paths, repeats included. The choices were of these sorts: with only F drawn to Si; with F drawn to Si and C to Si. One of the lowest paths was then tried in DFT. Each saddle has a negative curvature in DFT, and was followed down on both sides. A lower path, or another reaction altogether, may exist. Any barrier between the gas and the path's start wasn't searched for in DFT. Beside those counts, a second search from 40 new starts, with another learned potential, offered DFT no further path. The lowest product was sought from poses of the whole gas, and then by 382 relaxations in another learned potential, with the fragments set down at random sites or as in like cases' products. DFT relaxed 4 of the forms that those searches gave, and 1 more, built by rule from this or like cases' products. The times that are listed leave out those searches' runs on the potentials.", "zero_point_terms": "They are harmonic, from the vibrations of 14 atoms at and around the reacting bonds, with all the others held.", "warnings": "The optimiser's points go through the program's interface for dynamics, which can warn of a trajectory's energy whenever the search jumps to an unrelated structure. A real change of electronic state at a given structure shows against its single point, and is then listed as a doubt."}, "known_errors": ["This sort of step hasn't been checked against measurements. Where 17 saddles from the same search were set against experiments, mostly for small molecules on silicon and metals, r²SCAN+rVV10's energy from the gas was off by 0.38 eV on average (70% of their mean size), and too low in 16.", "In a random 44 steps with a whole barrier, a harder search from another seed moved that by a mean 0.04 eV (3%), and lowered no highest saddle by over 0.05 eV, but in two it found only a barrier 0.3 or 0.5 eV (5 or 48%) higher. Of eight with a partial or stray path, it lowered one by 1.05 eV (75% of those barriers' mean). Of 11 with no barrier, it gave a saddle in one. ", "Energies are electronic ones, extrapolated to no smearing, with no zero-point, thermal or entropy terms and no spin–orbit coupling. They hold for this slab and coverage, and the slab's size wasn't varied for this case.", "The usual search tries only some starts, at nearby pairs of sites, so for a dissociation it can miss a much easier route, such as an attack from another side or by a farther atom."], "doubts": ["Some of these results are doubtful; see the notes after them."], "reacting_bonds": {"mechanism_searched": "One C–F bond parts. The halves were drawn towards open atoms of the surface, but are free to end anywhere, or to part further.", "site_and_mechanism": "with F drawn to Si and C to Si", "bonds_to_break": ["F91–C88"], "pairs_that_the_search_drew_together": ["Si73–F91", "Si62–C88"]}, "outcome": "One saddle was found on the path.", "values": [{"quantity": "barrier", "definition": "The energy of the saddle less that of the adsorbed complex. The path itself starts 0.12 eV above the latter, and no barrier between those two was calculated.", "eV": {"r²SCAN+rVV10": 0.73, "HSE06-D3(BJ)": 0.82, "rev-vdW-DF2": 0.75, "RPBE": 0.82}, "agreement": "The slab's 3 methods with dispersion span 0.09 eV, or 12% of r²SCAN+rVV10's value.", "zero_point_term_to_add_eV": {"r²SCAN+rVV10": -0.03}}, {"quantity": "saddle's energy from the gas", "definition": "The energy of the saddle less that of the reactants apart. It's negative where the saddle lies below the gas's level.", "eV": {"r²SCAN+rVV10": 0.45, "HSE06-D3(BJ)": 0.56, "rev-vdW-DF2": 0.5, "RPBE": 0.9}, "agreement": "The slab's 3 methods with dispersion agree on the sign, and span 0.11 eV, or 24% of r²SCAN+rVV10's value. RPBE, without dispersion, has the same sign as r²SCAN+rVV10.", "zero_point_term_to_add_eV": {"r²SCAN+rVV10": -0.02}}, {"quantity": "reverse barrier", "definition": "The energy of the saddle less that of the path's end.", "eV": {"r²SCAN+rVV10": 3.78, "HSE06-D3(BJ)": 3.86, "rev-vdW-DF2": 3.54, "RPBE": 3.56}, "agreement": "The slab's 3 methods with dispersion span 0.32 eV, or 8% of r²SCAN+rVV10's value.", "zero_point_term_to_add_eV": {"r²SCAN+rVV10": -0.03}}, {"quantity": "largest rise", "definition": "Each method's own largest rise from one state to a later one, between the reactants and the products, among the states that it calculated. In r²SCAN+rVV10 it's from the adsorbed complex to the saddle.", "eV": {"r²SCAN+rVV10": 0.73, "HSE06-D3(BJ)": 0.82, "rev-vdW-DF2": 0.75, "RPBE": 0.9}, "agreement": "The slab's 3 methods with dispersion span 0.09 eV, or 12% of r²SCAN+rVV10's value.", "zero_point_term_to_add_eV": {"r²SCAN+rVV10": -0.03}}, {"quantity": "adsorption energy", "definition": "The energy of the adsorbed complex less that of the reactants apart. It's negative where the gas binds, before it reacts. Only places near the reacting sites were searched.", "eV": {"r²SCAN+rVV10": -0.29, "HSE06-D3(BJ)": -0.26, "rev-vdW-DF2": -0.25, "RPBE": 0.08}, "agreement": "The slab's 3 methods with dispersion agree on the sign, and span 0.04 eV, or 14% of r²SCAN+rVV10's value. RPBE, without dispersion, has the opposite sign to r²SCAN+rVV10.", "zero_point_term_to_add_eV": {"r²SCAN+rVV10": 0.02}}, {"quantity": "reaction energy", "definition": "The energy of the path's end less that of the reactants apart. It's negative where the step releases energy. The product is the minimum in which this path ends, and may not be the lowest.", "eV": {"r²SCAN+rVV10": -3.33, "HSE06-D3(BJ)": -3.3, "rev-vdW-DF2": -3.04, "RPBE": -2.66}, "agreement": "The slab's 3 methods with dispersion agree on the sign, and span 0.29 eV, or 9% of r²SCAN+rVV10's value. RPBE, without dispersion, has the same sign as r²SCAN+rVV10.", "zero_point_term_to_add_eV": {"r²SCAN+rVV10": 0.02}}], "rate_constants": {"about": "log₁₀ of rates in s⁻¹ over one saddle at one site, by harmonic transition-state theory. Each takes its method's energies, and r²SCAN+rVV10's quantum vibrations of the atoms that the zero-point terms cover, with those under 50 cm⁻¹ raised to that. The spread is that of the methods with dispersion. It isn't the whole error, since tunnelling, other paths, anharmonic motion and the other atoms' entropy are left out. None is given where a barrier is too low for the theory, or from a molecule that the method binds by under 3kT. They haven't been checked against measurements, and aren't rates of growth or etching.", "tables": [{"of": "From the gas over the saddle. It's for a free site and an ideal gas at 1 Torr, and holds while adsorbed molecules mostly desorb again. None is given where they would mostly fill the site.", "rates": [{"celsius": 25, "log10_per_second": {"r²SCAN+rVV10": -6.2, "HSE06-D3(BJ)": -8.0, "rev-vdW-DF2": -7.1, "RPBE": -13.8}, "spread_in_decades": 1.8}, {"celsius": 250, "log10_per_second": {"r²SCAN+rVV10": -2.8, "HSE06-D3(BJ)": -3.8, "rev-vdW-DF2": -3.3, "RPBE": -7.1}, "spread_in_decades": 1.0}, {"celsius": 600, "log10_per_second": {"r²SCAN+rVV10": -0.7, "HSE06-D3(BJ)": -1.3, "rev-vdW-DF2": -1.0, "RPBE": -3.3}, "spread_in_decades": 0.6}]}, {"of": "From the adsorbed complex over the saddle. The molecule can desorb instead, so this doesn't rank gases by how readily they react.", "rates": [{"celsius": 25, "log10_per_second": {"r²SCAN+rVV10": -0.5, "HSE06-D3(BJ)": -1.9, "rev-vdW-DF2": -0.8, "RPBE": null}, "spread_in_decades": 1.4}, {"celsius": 250, "log10_per_second": {"r²SCAN+rVV10": 4.6, "HSE06-D3(BJ)": 3.8, "rev-vdW-DF2": 4.4, "RPBE": null}, "spread_in_decades": 0.8}, {"celsius": 600, "log10_per_second": {"r²SCAN+rVV10": 7.4, "HSE06-D3(BJ)": 6.9, "rev-vdW-DF2": 7.3, "RPBE": null}, "spread_in_decades": 0.5}]}, {"of": "Backwards from the path's end over the saddle.", "rates": [{"celsius": 25, "log10_per_second": {"r²SCAN+rVV10": -50.5, "HSE06-D3(BJ)": -51.8, "rev-vdW-DF2": -46.5, "RPBE": -46.8}, "spread_in_decades": 5.3}, {"celsius": 250, "log10_per_second": {"r²SCAN+rVV10": -23.0, "HSE06-D3(BJ)": -23.8, "rev-vdW-DF2": -20.8, "RPBE": -20.9}, "spread_in_decades": 3.0}, {"celsius": 600, "log10_per_second": {"r²SCAN+rVV10": -8.4, "HSE06-D3(BJ)": -8.9, "rev-vdW-DF2": -7.1, "RPBE": -7.1}, "spread_in_decades": 1.8}]}]}, "notes": ["A separate search over sites and conformers found no product of this equation alone that lies more than 0.05 eV below this path's.", "DFT's first path had its top at +0.77 eV from the reactants apart in r²SCAN+rVV10, well above the potential's. So the search was repeated, and DFT tried paths that had been cut as too high in the potential. This record gives the second path. The first's end, which may have reacted further, lies at -3.03 eV."], "states": {"about": "All of these are r²SCAN+rVV10's, unless a key names another method. An atom's number is its place in the cell, and a bonded neighbour is any atom within about 1.3 times the sum of the covalent radii, which at a saddle can be a mere contact. Energies count from the surface before the step, with any arriving gas far away. An imaginary wavenumber is from DFT's curvature along a direction that the optimiser's model gave, so its size is a lower limit. Stiff vibrations are the harmonic ones above 1300 cm⁻¹, of the atoms around the reacting bonds alone. Bader's charges are left out where their basins were doubtful, and on a slab with covalent bonds between like atoms, where their signs can mislead. Löwdin's are on another scale, and are too positive by the electrons that their orbitals miss, as their mean shows. A slab's gap and edges are those of the whole thin slab at its k-points, surface states and underside included, so they aren't the material's own. Those points omit Γ, so they can overstate even the slab's gap, and serve only to compare states. Where a molecule has no bound empty level, its LUMO is a state of its box. The dipole is the whole cell's, and is positive where its positive end is on top.", "in_order": [{"state": "the surface before the step", "is": "a minimum", "bonded_neighbours_Å": {"Si62": "Si59 2.35, Si51 2.35, Si50 2.35", "Si73": "Si49 2.40, Si64 2.47, Si61 2.47, Si65 2.47"}, "loewdin_charges_e": {"Si62": -0.18, "Si73": 0.15, "mean of all atoms": 0.04}, "gap_eV": {"r²SCAN+rVV10": 0.81, "HSE06-D3(BJ)": 1.13}, "band_edges_from_the_vacuum_eV": {"r²SCAN+rVV10": {"highest_filled": -5.11, "lowest_empty": -4.31}, "HSE06-D3(BJ)": {"highest_filled": -5.25, "lowest_empty": -4.11}}, "dipole_e_Å": -0.2}, {"state": "the arriving gas", "is": "a molecule of CH₂F₂", "lengths_Å": {"F91–C88": 1.36}, "stiff_vibrations_per_cm": [1451, 1527, 3032, 3103], "bonded_neighbours_Å": {"C88": "H90 1.09, H89 1.09, F91 1.36, F92 1.36", "F91": "C88 1.36"}, "loewdin_charges_e": {"C88": 0.4, "F91": -0.28, "mean of all atoms": 0.05}, "homo_lumo_gap_eV": {"r²SCAN+rVV10": 8.46, "HSE06-D3(BJ)": 9.2}}, {"state": "the adsorbed complex", "is": "a minimum off the path, the lowest that was found with the gas whole, which may lie at another site", "energy_eV": -0.29, "lengths_Å": {"F91–C88": 1.36, "F92–Si69": 3.35, "F92–Si65": 3.37}, "stiff_vibrations_per_cm": [1450, 1523, 3013, 3099], "bonded_neighbours_Å": {"Si65": "Si49 2.39, Si53 2.40, Si50 2.40, Si73 2.47", "Si69": "Si54 2.39, Si57 2.40, Si50 2.40, Si74 2.46", "C88": "H90 1.09, H89 1.09, F91 1.36, F92 1.37", "F91": "C88 1.36", "F92": "C88 1.37"}, "loewdin_charges_e": {"Si65": 0.07, "Si69": 0.07, "C88": 0.39, "F91": -0.27, "F92": -0.28, "mean of all atoms": 0.04}, "gap_eV": {"r²SCAN+rVV10": 0.8, "HSE06-D3(BJ)": 1.12}, "dipole_e_Å": -0.13}, {"state": "the path's start", "is": "a minimum", "energy_eV": -0.16, "lengths_Å": {"F91–C88": 1.37, "Si73–F91": 3.05, "Si62–C88": 3.94}}, {"state": "the saddle", "is": "a saddle", "energy_eV": 0.45, "lengths_Å": {"F91–C88": 1.75, "Si73–F91": 1.84, "Si62–C88": 3.29}, "imaginary_wavenumber_per_cm": 441, "stiff_vibrations_per_cm": [1494, 3104, 3270], "bonded_neighbours_Å": {"Si62": "Si51 2.35, Si50 2.35, Si59 2.35", "Si73": "F91 1.84, Si61 2.43, Si65 2.43, Si64 2.48, Si49 2.50", "C88": "H89 1.08, H90 1.08, F92 1.29, F91 1.75", "F91": "C88 1.75, Si73 1.84"}, "loewdin_charges_e": {"Si62": -0.24, "Si73": 0.42, "C88": 0.32, "F91": -0.35, "mean of all atoms": 0.04}, "gap_eV": {"r²SCAN+rVV10": 0.78, "HSE06-D3(BJ)": 1.11}, "dipole_e_Å": 0.16}, {"state": "the path's end", "is": "a minimum", "energy_eV": -3.33, "lengths_Å": {"F91–C88": 4.53, "Si73–F91": 1.6, "Si62–C88": 1.91}, "stiff_vibrations_per_cm": [1450, 3004, 3060], "bonded_neighbours_Å": {"Si62": "C88 1.91, Si51 2.34, Si59 2.34, Si50 2.34", "Si73": "F91 1.60, Si64 2.45, Si61 2.45, Si65 2.45, Si49 2.61", "C88": "H89 1.09, H90 1.10, F92 1.40, Si62 1.91", "F91": "Si73 1.60"}, "loewdin_charges_e": {"Si62": 0.32, "Si73": 0.72, "C88": -0.18, "F91": -0.46, "mean of all atoms": 0.04}, "gap_eV": {"r²SCAN+rVV10": 0.72, "HSE06-D3(BJ)": 1.04}, "dipole_e_Å": -0.29}]}, "structures": {"about": "Positions in Å of the reacting groups and the atoms that hold them, with the vacuum along +z. The minima and saddles are r²SCAN+rVV10's. The slab is periodic in its plane, so two bonded atoms may be printed a cell apart.", "the path's start": "Si49 4.44 -3.83 13.33; Si50 4.30 0.00 13.92; Si51 1.18 1.81 13.92; Si59 1.18 -1.80 13.92; Si61 2.33 -3.84 14.45; Si62 2.22 0.01 15.01; Si64 5.49 -5.67 14.44; Si65 5.49 -2.01 14.45; Si73 4.44 -3.84 15.73; C88 3.06 -1.66 18.48; H89 2.13 -1.85 17.95; H90 3.68 -0.90 18.01; F91 3.78 -2.83 18.53; F92 2.79 -1.30 19.76", "the saddle": "Si49 4.44 -3.84 13.29; Si50 4.32 -0.01 13.90; Si51 1.17 1.83 13.93; Si59 1.18 -1.83 13.90; Si61 2.38 -3.84 14.47; Si62 2.22 0.00 14.96; Si64 5.47 -5.62 14.48; Si65 5.47 -2.05 14.47; Si73 4.42 -3.80 15.79; C88 3.24 -1.77 17.54; H89 2.36 -2.11 17.01; H90 3.99 -1.17 17.04; F91 4.12 -3.28 17.53; F92 3.08 -1.53 18.80", "the path's end": "Si49 4.44 -3.84 13.31; Si50 4.45 -0.03 13.88; Si51 1.12 1.92 13.87; Si59 1.14 -1.94 13.89; Si61 2.42 -3.87 14.54; Si62 2.23 0.00 14.62; Si64 5.46 -5.60 14.54; Si65 5.48 -2.11 14.54; Si73 4.45 -3.85 15.93; C88 2.25 0.03 16.53; H89 2.67 -0.90 16.94; H90 2.84 0.87 16.90; F91 4.43 -3.81 17.53; F92 0.94 0.17 17.02"}, "notes_on_the_results": {"doubts": ["The (2×2) pattern is a model of the real face's larger 7×7 reconstruction."]}, "run_times": ["search for the step's paths with the learned potential PET-MAD and D3(BJ) (92 atoms): 1,537 s on 16 vCPUs (Intel Xeon).", "starts for a second search with the learned potential PET-MAD and D3(BJ) (92 atoms): 180 s on 8 vCPUs (Intel Xeon).", "searches for saddles and their ends with a learned potential, and not DFT (92 atoms): 143 s on one shared H100.", "r²SCAN+rVV10 relaxation, with the learned potential PET-MAD choosing the steps, 10 runs (87 to 92 atoms): 53 to 448 s each on 16 vCPUs (AMD EPYC 9755, Intel Xeon, Intel Xeon 6975P-C).", "r²SCAN+rVV10 single point, with a search for lower electronic states, 16 runs (87 to 92 atoms): 138 to 726 s each on 16 vCPUs (AMD EPYC, AMD EPYC 9755, Intel Xeon, Intel Xeon 6975P-C).", "r²SCAN+rVV10 relaxation of a molecule in the DFT code, with the learned potential PET-MAD choosing the steps (5 atoms): 29 s on 8 vCPUs (AMD EPYC).", "r²SCAN+rVV10 single point of a molecule in the DFT code, with a search for lower electronic states (5 atoms): 26 s on 8 vCPUs (AMD EPYC).", "r²SCAN+rVV10 search for saddles and their ends in the DFT code, with the learned potential PET-MAD choosing the steps, 2 runs (92 atoms): 520 to 2,286 s each on 16 vCPUs (AMD EPYC, Intel Xeon).", "rev-vdW-DF2 single point of a molecule in the DFT code, with a search for lower electronic states (5 atoms): 11 s on 8 vCPUs (AMD EPYC).", "RPBE single point of a molecule in the DFT code, with a search for lower electronic states (5 atoms): 7 s on 8 vCPUs (AMD EPYC).", "HSE06-D3(BJ) single point of a molecule in the DFT code, with a search for lower electronic states (5 atoms): 12 s on 8 vCPUs (AMD EPYC).", "rev-vdW-DF2 single point, with a search for lower electronic states (87 atoms): 83 s on 16 vCPUs (AMD EPYC).", "RPBE single point, with a search for lower electronic states (87 atoms): 121 s on 16 vCPUs (AMD EPYC 9755).", "HSE06-D3(BJ) single point, with a search for lower electronic states (87 atoms): 17 s on one H100.", "rev-vdW-DF2 single points on 3 structures in the DFT code, with a search for lower electronic states, 2 runs (92 atoms): 295 to 530 s each on 16 vCPUs (AMD EPYC, Intel Xeon 6975P-C).", "RPBE single points on 3 structures in the DFT code, with a search for lower electronic states, 2 runs (92 atoms): 275 to 388 s each on 16 vCPUs (AMD EPYC, Intel Xeon 6975P-C).", "HSE06-D3(BJ) single points on 3 structures in the DFT code, with a search for lower electronic states (92 atoms): 1,983 s on 16 vCPUs (Intel Xeon).", "r²SCAN+rVV10 force constants by finite differences in the DFT code, 8 runs (87 to 92 atoms): 490 to 1,735 s each on 16 vCPUs (AMD EPYC, AMD EPYC 9755, Intel Xeon, Intel Xeon 6975P-C).", "r²SCAN+rVV10 force constants by finite differences in the DFT code (5 atoms): 101 s on 8 vCPUs (AMD EPYC).", "search for the step's higher paths with the learned potential PET-MAD and D3(BJ) (92 atoms): 1,668 s on 16 vCPUs (AMD EPYC).", "HSE06-D3(BJ) single points on 3 structures in the DFT code, with a search for lower electronic states (92 atoms): 61 s on one H100."]}